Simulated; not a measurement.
{"formula": "KTaO3", "space_group": "Pm-3m", "property": "the optical frequencies, with the atoms that move in each", "method": {"name": "lattice dynamics at Γ, starting from the crystal as relaxed in r²SCAN+D4", "program": "our DFT code", "run_in": "r²SCAN+D4", "as_run": ["Our DFT code calculated the vibrations at Γ from displacements in r²SCAN+D4, for the relaxed crystal."], "in_general": "The harmonic frequencies at the zone centre of the primitive cell are calculated in the ground state's own method and magnetic order, for a metal or an insulator. They leave out the longitudinal shift, anharmonicity and the rest of the zone, so they can't show that a crystal is stable. Against 15 or more crystals' measurements, r²SCAN's and HSE06's highest frequency was typically 2 or 3% off, more if soft. Our DFT code gives the force constants, or VASP the forces on displaced atoms, from which our own scripts take them. The scripts impose the crystal's symmetry and the acoustic sum rule, and find the modes."}, "notes": ["Our DFT code calculated the vibrations at Γ from displacements in r²SCAN+D4, for the relaxed crystal."], "caution": "Some of these results are doubtful; see the notes after them.", "structure": {"cell": {"a": 3.985}, "sites": [["K", "1a", 0, 0, 0], ["Ta", "1b", 0.5, 0.5, 0.5], ["O", "3c", 0, 0.5, 0.5]], "relaxed_in": "r²SCAN+D4", "starting_structure": "a measured one from the Crystallography Open Database"}, "values": {"lowest_optical_vibration_at_Γ_in_cm⁻¹": 14, "highest_vibration_at_Γ_without_the_longitudinal_shift_in_cm⁻¹": 535}, "notes_on_the_results": {"notes": ["Optical vibrations at Γ in cm⁻¹, each with the element that has the largest share of its kinetic energy: 14 (×3, 70% O), 192 (×3, 82% K), 270 (×3, 100% O), 535 (×3, 100% O). In a polar crystal these are the transverse frequencies.", "The lowest frequency is too near zero to tell whether the crystal would distort, since for such a vibration a real one under 20 cm⁻¹ can't be told from an imaginary one.", "Each element's frequency in cm⁻¹, if one of its atoms moved in every primitive cell, all in step, with the other atoms held, as a root mean square over sites and directions: K 174, Ta 47 and O 348. That leaves out the forces between an atom and its own copies, the nearest 4.0 Å away, so an atom that moved alone could be far faster. The root mean square of all the frequencies at Γ, with the three acoustic ones as zero, is 281 cm⁻¹."], "on_the_method": {"caveats": ["The lowest frequency is too near zero to tell whether the crystal would distort, since for such a vibration a real one under 20 cm⁻¹ can't be told from an imaginary one."]}}, "run_times": {"this_calculation": ["Our DFT code, r²SCAN+D4 finite-difference Γ-point phonons with their ground state (5 atoms, 128 k-points): 15 s on 4 vCPUs (Intel Xeon)."]}}